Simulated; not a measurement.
{"formula": "Li3TiV2O6", "space_group": "P-1", "property": "electric field gradients and quadrupole couplings", "method": {"name": "r²SCAN+U (U = 1.4 eV on Ti and 1 eV on V)", "program": "dft", "known_error": "In our tests on 74 crystals, none a known magnet or with a U, 83 quadrupole couplings lay typically 10% from the measured ones, but small ones can be far off, and in four salts with nearly degenerate d orbitals Fe's Mössbauer splittings were mostly 1.6 to 3 times too large."}, "notes": ["The gradients are for atoms at rest. Vzz is the tensor's principal value of largest size. A coupling is the size of eQVzz/h, for the isotope's tabulated quadrupole moment Q (Stone, IAEA, INDC(NDS)-0833, 2021). A site's number counts its element's sites in the structure's order.", "The gradients are those of the magnetic state, whose order, uneven filling of the orbitals or slight distortion can give a site a gradient or an asymmetry that the structure's symmetry forbids. Where it makes a site's atoms differ, the largest is given. An NQR line leaves out the hyperfine field of that order, which would split it.", "The remaining notes are on the crystal's structure and ground state.", "The crystal's structure is within 0.1 Å of space group C2/m.", "In our tests on oxides, the gap in r²SCAN with a U missed measured ones by 0.5 eV on average, and was about as often too wide as too narrow.", "r²SCAN+U can choose the wrong magnetic order, or give one to a crystal that really has none.", "With a U, an order of the d orbitals can distort a crystal far more than it really does."], "caution": "Some of these results are doubtful; see the notes after them.", "values": {"sites": {"Li1": {"Vzz_1e21_V_per_m2": -0.193, "asymmetry": 0.22, "isotope": "7Li", "quadrupole_coupling_size_MHz": 0.187, "highest_NQR_line_MHz": 0.094}, "Li2": {"Vzz_1e21_V_per_m2": 0.056, "asymmetry": 0.56, "isotope": "7Li", "quadrupole_coupling_size_MHz": 0.054, "highest_NQR_line_MHz": 0.028}, "Ti": {"Vzz_1e21_V_per_m2": -3.6, "asymmetry": 0.53, "isotope": "49Ti", "quadrupole_coupling_size_MHz": 21.5, "highest_NQR_line_MHz": 4.47}, "V": {"Vzz_1e21_V_per_m2": -4.04, "asymmetry": 0.32, "Vzz_axis": "towards a neighbouring O", "isotope": "51V", "quadrupole_coupling_size_MHz": 5.08, "highest_NQR_line_MHz": 1.08}, "O1": {"Vzz_1e21_V_per_m2": -0.95, "asymmetry": 0.29, "isotope": "17O", "quadrupole_coupling_size_MHz": 0.589, "highest_NQR_line_MHz": 0.174}, "O2": {"Vzz_1e21_V_per_m2": -1.29, "asymmetry": 0.98, "isotope": "17O", "quadrupole_coupling_size_MHz": 0.799, "highest_NQR_line_MHz": 0.212}, "O3": {"Vzz_1e21_V_per_m2": -0.86, "asymmetry": 0.23, "isotope": "17O", "quadrupole_coupling_size_MHz": 0.533, "highest_NQR_line_MHz": 0.158}}}, "structure": {"cell": {"a": 2.943, "b": 5.972, "c": 6.548, "alpha": 75.39, "beta": 77.04, "gamma": 89.36}, "sites": [["Li", "1a", 0, 0, 0], ["Li", "2i", 0.3283, 0.6672, 0.3393], ["Ti", "1c", 0, 0.5, 0], ["V", "2i", 0.3409, 0.1552, 0.344], ["O", "2i", 0.1451, 0.5889, 0.6838], ["O", "2i", 0.1638, 0.0813, 0.6691], ["O", "2i", 0.4986, 0.2729, 0.0055]], "relaxed_in": "r²SCAN+U (U = 1.4 eV on Ti and 1 eV on V)", "starting_structure": "a calculated one from the Materials Project"}, "ground_state": {"method": "r²SCAN+U", "program": "dft", "energy_above_hull_meV_per_atom": 11, "magnetic_order": "antiferromagnetic"}, "notes_on_the_results": {"notes": ["By Löwdin's projections, V's d orbitals hold 3.51 electrons, and dxy + dx²−y² − (dxz + dyz)/2 − dz² is −0.36, with z along the axis of Vzz. These counts move charge from anions to cations, so they compare only between sites with like neighbours, and to about 0.03 electron. A positive imbalance makes Vzz more positive, but uneven p orbitals, which aren't counted, often outweigh it.", "Where the asymmetry is near 1, Vzz's sign and axis say little.", "The remaining notes are on the crystal's structure and ground state.", "The crystal's relaxation began in space group Cm with 12 atoms in the primitive cell, and didn't keep that symmetry.", "Against the structure on which the magnetic orders were first compared, the lowest one's relaxation strains the crystal by up to 2.9% and shifts atoms by up to 0.11 Å.", "The electrons with a U may settle in several states, and this is the lowest that a search found in this cell."]}, "run_times": {"this_property": ["r²SCAN+U single point with electric field gradients (24 atoms, 200 k-points, spin-polarised): 80 s on 16 vCPUs (Intel Xeon).", "r²SCAN+U single point (24 atoms, 200 k-points, spin-polarised): 81 s on 16 vCPUs (Intel Xeon).", "Together these used 43 vCPU-minutes."]}}